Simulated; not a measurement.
{"formula": "B6P", "space_group": "R-3m", "property": "point defect", "of": {"defect": "As on P's site"}, "method": {"name": "r²SCAN supercell at one k-point, searched from several starting structures in PBEsol, corrected for its size, and set against HSE06's band edges", "program": "VASP 6.6.1, with our DFT code for the band edges and the permittivity, and pydefect 0.10.1 for the correction"}, "notes": ["Charges from +2 to −2 were calculated, in a supercell of 112 atoms whose images lie 10.5 Å apart. There, at one mean-value k-point, away from Γ, VASP relaxed 15 defect structures with PBEsol, and then, with r²SCAN, the best at each charge that the defect held. A relaxation stops, often at its first step in the second functional, once it is predicted to gain under 4 meV more in the first or 8 meV in the second, and that gain is counted. One that runs out of steps may have up to 50 meV left. The size correction (after Kumagai and Oba) uses a static permittivity of 7.5 to 7.7 by axis.", "An electron that might trap itself beside it wasn't sought. Only the nearest neighbours are listed, so longer bonds may be left out. HSE06 often makes so wide a gap too narrow, by a few tenths of an eV or, in the widest, by over 2 eV, so levels may lie further from one edge or both than is given, and one just inside the true gap may be missed. The edges' error also passes into the formation energies of charged states, and of those with a shallow or localised carrier.", "The remaining notes are on the crystal's structure and ground state.", "The gap in r²SCAN is typically 20 to 30% too narrow, by our tests."], "structure": {"cell": {"a": 5.98, "c": 11.829}, "sites": [["B", "18h", 0.1046, 0.8954, 0.3826], ["B", "18h", 0.1555, 0.8445, 0.5284], ["P", "6c", 0, 0, 0.0949]], "relaxed_in": "r²SCAN", "starting_structure": "a calculated one from the Materials Project"}, "values": {"host_band_gap_eV": 3.22, "stable_charges": [0], "transition_levels": [], "formation_energy_with_fermi_level_at_valence_band_top_eV": {"0": 0.1}, "formation_energy_with_fermi_level_in_mid_gap_eV": 0.1, "growth_for_these_energies": {"favours_the_defect": "most", "chemical_potentials_from_elements_at_0_K_eV": {"As": -1.47, "P": -2.28}, "in_equilibrium_with": ["solid B₆As from the Materials Project"]}}, "ground_state": {"method": "r²SCAN", "program": "our DFT code", "energy_above_hull_meV_per_atom": 0, "magnetic_order": "none"}, "notes_on_the_results": {"notes": ["Aligned by the mean electrostatic potential, HSE06's valence-band top lies 0.36 eV below r²SCAN's, and its conduction-band bottom 0.17 eV above r²SCAN's, whose gap is 2.68 eV with the supercell's settings. Unless it is said below, a deep level stays put while those edges move, so its depth changes by that edge's shift.", "The defect is neutral at every Fermi level, with no level in the gap.", "At a charge of 0, it has 3 B at 1.96 Å and 1 P at 2.31 Å, where P had 3 B at 1.91 Å and 1 P at 2.24 Å."], "on_the_method": {"known_error": "This sort of defect wasn't checked systematically, but donors' levels deeper than 0.1 eV were 0.4 eV from measured ones on average, and anion vacancies' 0.6 eV; formation energies were 0.5 eV off for Schottky and Frenkel pairs, nearly all in halides, and a like calculation of neutral oxygen vacancies was 0.8 eV off."}}, "run_times": {"this_property": ["Our DFT code, r²SCAN single point (14 atoms, 80 k-points): 5 s on 4 vCPUs (Intel Xeon 6975P-C).", "Our DFT code, HSE06 single point with band energies (14 atoms, 80 k-points, bands at 4 k-points): 27 s on 16 vCPUs (AMD EPYC).", "Our DFT code, r²SCAN single point with band energies (14 atoms, 175 k-points, bands at 4 k-points): 13 s on 4 vCPUs (AMD EPYC 7571).", "Our DFT code, r²SCAN DFPT Γ-point phonons, permittivity and Born charges with their ground state (14 atoms, 5×5×5 k-mesh, further k-points of its own for the field's response): 17 s on 16 vCPUs (AMD EPYC).", "pydefect, finite-size charge corrections, 12 runs: 2 to 3 s each on 4 vCPUs (AMD EPYC), summing to 29 s.", "Its runs, timed or not, include those on the perfect crystal, and any on an element, but not those behind its hull of competing phases."]}}